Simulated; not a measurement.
{"formula": "NiTa3S6", "space_group": "P6_322", "property": "magnetic moments under pressure", "method": {"name": "r²SCAN, from cells of slightly less and more volume with the shape and atoms relaxed, at 0 K", "program": "dft", "known_error": "In our tests of r²SCAN on three strongly magnetic metals, the net moment's fall with pressure was within 12% of the measured one in two of them, but three times too small in YFe₂, and in 29 crystals whose d ln m/d ln V was 1 or more, another meta-GGA found no magnetic order in half, and typically differed by a factor of two in the rest."}, "notes": ["The values leave out spin–orbit coupling.", "The remaining notes are on the crystal's structure and ground state.", "Without a U, r²SCAN can turn an insulating sulfide or selenide with moments into a metal, as r²SCAN did GaV₄S₈ in our tests, though most such metals had no gap in HSE06 either.", "r²SCAN can give a metal moments that are too large, or that the real one lacks, and can choose the wrong order."], "values": {"log_moment_slope_with_log_volume": 0.39, "hydrostatic_bulk_modulus_GPa": 88.4}, "structure": {"cell": {"a": 5.768, "c": 12.02}, "sites": [["Ni", "2c", "1/3", "2/3", 0.25], ["Ta", "2a", 0, 0, 0], ["Ta", "4f", "1/3", "2/3", 0.5028], ["S", "12i", -0.0005, 0.3324, 0.8703]], "relaxed_in": "r²SCAN", "starting_structure": "a calculated one from the Materials Cloud three-dimensional crystals database, as copied in the data set Massive Atomic Diversity"}, "ground_state": {"method": "r²SCAN", "program": "dft", "energy_above_hull_meV_per_atom": 0, "magnetic_order": "antiferromagnetic"}, "notes_on_the_results": {"notes": ["With 2% less and more volume (steps of 0.02 in ln V), and the shape and atoms relaxed, in the same magnetic order, the pressure changes by +1.86 and −1.68 GPa, which is a bulk modulus of 88.4 GPa. Each 1% of volume changes a by 0.23% and c by 0.54%.", "The integral of the spin density's size, which is 0.18 μB per atom, changes by −0.87% when squeezed and by +0.70% when stretched, so d ln m/d ln V is 0.39."]}, "run_times": {"this_property": ["r²SCAN relaxation in a fixed cell, 5 runs (20 atoms, 324 k-points, spin-polarised): from 46 s (1 step) to 1.8 min (4 steps) on 16 vCPUs (AMD EPYC), summing to 6.1 min."]}}